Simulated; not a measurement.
{"formula": "Ba5Au2Zn", "space_group": "I4/mcm", "property": "Bader charges", "method": {"name": "r²SCAN, with Bader's analysis of the density", "program": "our DFT code", "known_error": "In our tests on over 100 crystals, our DFT code's and VASP's mean charges of an element differed by 0.01 e in the median, and by about 0.3 e at most, in perchlorates, where our DFT code's match a calculation with all the electrons."}, "notes": ["A Bader charge is not an oxidation state: in a salt it's usually smaller, and in an alloy it also counts how the atoms share the space.", "Our own script averages the atoms' charges, and gives any maximum of the density on a bond between two like atoms of a non-metal or metalloid to those atoms.", "Electrons between the atoms, as in an electride, count as an atom's unless the density has a maximum there.", "The values leave out spin–orbit coupling.", "The remaining notes are on the crystal's structure and ground state.", "r²SCAN can give a metal moments that are too large, or that the real one lacks, and can choose the wrong order."], "structure": {"cell": {"a": 8.862, "c": 16.21}, "sites": [["Ba", "4c", 0, 0, 0], ["Ba", "16l", 0.1688, 0.6688, 0.1389], ["Au", "8h", 0.3757, 0.8757, 0], ["Zn", "4a", 0, 0, 0.25]], "relaxed_in": "r²SCAN", "starting_structure": "a calculated one from the Alexandria database"}, "values": {"mean_charges_e": {"Ba": 0.95, "Au": -1.51, "Zn": -1.71}, "mean_basin_volumes_Å3": {"Ba": 36.5, "Au": 40.7, "Zn": 54.2}, "electrons_outside_the_atoms_per_formula_unit": 0.02}, "ground_state": {"method": "r²SCAN", "program": "our DFT code", "energy_above_hull_meV_per_atom": 27, "magnetic_order": "ferromagnetic"}, "notes_on_the_results": {"notes": ["The density has maxima away from the nuclei, whose 0.02 electrons per formula unit belong to no atom."]}, "run_times": {"this_property": ["Our DFT code, r²SCAN single point with Bader charges, 2 runs (16 atoms, 128 k-points, spin-polarised): 74 s to 2.3 min each on 16 vCPUs."]}}